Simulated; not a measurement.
{"formula": "Sn3TeS8", "space_group": "R-3m", "property": "spin–orbit splittings at the band edges", "method": {"name": "r²SCAN with spin–orbit coupling", "program": "dft", "known_error": "In our tests on 11 semiconductors with no atom heavier than tellurium, r²SCAN's split-off energies were typically 5% under the measured ones (in Carrier and Wei, arXiv:cond-mat/0403409), while its gaps are usually too narrow, and its spin splittings have had only one test against measurement (Sakano et al., arXiv:1205.3005)."}, "notes": ["The bands, and so the gap, were made self-consistent with spin–orbit coupling, with no atom moved.", "The crystal has an inversion, which with time reversal keeps every level twofold, so no band's spins are split.", "Coordinates of k are in the reciprocal axes of the conventional cell.", "The remaining notes are on the crystal's structure and ground state.", "Without spin–orbit coupling, a narrow gap in r²SCAN+rVV10 of a compound of Sb, Te, Hg or Tl can be too wide as well as too narrow."], "values": {"r²SCAN_gap_without_the_coupling_eV": 0.56, "r²SCAN_gap_with_the_coupling_eV": 0.56, "valence_top_at": "near k = (0.28, 0.42, 0.51)", "conduction_bottom_at": "Γ", "valence_spin_splitting_meV": 0, "valence_spin_splitting_coefficient_α_eV_Å": 0, "conduction_spin_splitting_meV": 0, "conduction_spin_splitting_coefficient_α_eV_Å": 0}, "structure": {"cell": {"a": 7.395, "c": 18.018}, "sites": [["Sn", "9d", 0.5, 0, 0.5], ["Te", "3b", 0, 0, 0.5], ["S", "6c", 0, 0, 0.2472], ["S", "18h", 0.1612, 0.8388, 0.0838]], "relaxed_in": "r²SCAN+rVV10", "starting_structure": "a calculated one from the Alexandria database"}, "ground_state": {"method": "r²SCAN+rVV10", "program": "dft", "energy_above_hull_meV_per_atom": 34, "magnetic_order": "none"}, "notes_on_the_results": {"notes": ["Without the coupling, neither edge is a threefold level that lies clear of the other bands, so no split-off energy is given.", "The remaining notes are on the crystal's structure and ground state.", "The crystal's relaxation began in space group C2/m with 12 atoms in the primitive cell, and ended within 0.03 Å of the higher symmetry of space group R-3m."]}, "run_times": {"this_property": ["r²SCAN single point, 2 runs (12 atoms): 7 s (3×3×3 k-mesh) and 16 s (5×5×5 k-mesh) on 4 vCPUs (AMD EPYC).", "r²SCAN single point with band energies, 2 runs (12 atoms, 72 k-points): 8 s (bands at 50 k-points) and 14 s (bands at 134 k-points) on 16 vCPUs (AMD EPYC).", "r²SCAN+SOC single point with band energies (12 atoms, 60 k-points, with a search for the band edges over many further k-points): 19 s on 16 vCPUs (AMD EPYC).", "Together these used 12 vCPU-minutes."]}}